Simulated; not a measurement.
{"formula": "V5Ge3", "space_group": "P6_3/mcm", "property": "surface energy and work function", "of": {"face": "(1 0 -1 1)", "termination": "half a plane of V, with Ge at 0.54 Å, V at 0.65 Å, VGe at 0.96 Å, V at 1.29 Å, Ge at 1.42 Å, 2 V at 1.95 Å and Ge at 2.47 Å beneath it as cut"}, "method": {"name": "r²SCAN on a slab", "program": "dft", "known_error": "In our r²SCAN tests on four faces of Fe and Ni, work functions were 0.25 to 1.0 eV too low, and Fe's mean surface energy matched measurement; other magnets' are untested."}, "notes": ["Those differ slightly, which adds to the error of any difference between the runs, and can by itself fail a check.", "The surface stress is rough: in our test on one face of a metal, it went from 0.8 to 1.9 N/m with the mesh and the thickness.", "The moments are sizes, for each element's outermost atoms, however deep those lie. Each is within a sphere whose radius is about 0.4 of its atom's shortest bond, so a change in that bond at the face changes the value by that alone.", "The cut leaves half of one plane on each side, and a face that ends in a whole plane can have very different values.", "The cut breaks 30.8 V–Ge (2.49 to 2.69 Å) and 30.8 V–V (2.49 to 3.13 Å) bonds per nm², for the two new faces together.", "The slab is bare and stoichiometric. A learned potential (PET-OMat) chose its cut and starting positions, from which r²SCAN relaxed it, with its middle held. A reconstruction may have been missed, and no other thickness was tried.", "The remaining notes are on the crystal's structure and ground state.", "A real form can lie above another if it is made at high pressure or temperature. DFT can also misrank two forms, as r²SCAN puts rutile above anatase, and hcp Co above bcc.", "r²SCAN can give a metal moments that are too large, or that the real one lacks, and can choose the wrong order."], "caution": "Some of these results are doubtful; see the notes after them.", "values": {"surface_energy_J_per_m2": 1.94, "work_function_eV": 4.19, "tensile_surface_stress_averaged_over_directions_N_per_m": 0.6, "outer_atoms_move_out_from_slab_middle_A": {"V": -0.92}, "moment_within_spheres_of_topmost_atoms_μB": {"V": 1.29}, "their_moment_within_spheres_in_the_crystal_μB": {"V": 1.47}}, "structure": {"cell": {"a": 7.296, "c": 4.973}, "sites": [["V", "4d", "1/3", "2/3", 0], ["V", "6g", 0.2503, 0, 0.25], ["Ge", "6g", 0.6103, 0, 0.25]], "relaxed_in": "r²SCAN", "starting_structure": "a calculated one from the Materials Project", "slab": {"atoms": 48, "thickness_A": 11.8, "surface_cell": {"a": 7.29, "b": 8.8, "gamma": 114.4}}}, "ground_state": {"method": "r²SCAN", "program": "dft", "energy_above_hull_meV_per_atom": 39, "magnetic_order": "ferrimagnetic"}, "notes_on_the_results": {"notes": ["The slab was started in the crystal's magnetic order, and no other was tried, but the spins of some V atoms near a face turned over.", "Another cut of this face, which the learned potential puts about as low or lower, wasn't calculated to the end or failed a check.", "The remaining notes are on the crystal's structure and ground state.", "The crystal lies 39 meV per atom above another structure of this formula, one from the Materials Project in space group I4/mcm.", "A non-collinear magnetic order, of which none was calculated, is likely to be lower.", "In its magnetic order, a distortion strains the crystal by up to 0.6% and shifts atoms by up to 0.03 Å, which is averaged out in the structure that is given."]}, "run_times": {"this_property": ["The learned potential PET-OMat, first guess at the structure, which DFT may not use (16 atoms): 12 s on 4 vCPUs (AMD EPYC).", "The learned potential PET-OMat, screening and relaxations of candidate slabs, 3 runs (at most 96 atoms): from 71 s (1 face) to 5.1 min (11 faces) on 16 vCPUs, summing to 8.0 min.", "r²SCAN relaxation in a fixed cell, with its SCF unconverged, 2 runs (48 atoms, 25 k-points, spin-polarised, cell with vacuum): 30 min and 52 min (2 steps) on 16 vCPUs (AMD EPYC).", "r²SCAN relaxation in a fixed cell, 2 runs (48 atoms, 25 k-points, spin-polarised, cell with vacuum): 1.8 h (9 steps) and 4.9 h (11 steps) on 32 vCPUs.", "r²SCAN relaxation in a fixed cell, 3 runs (48 atoms, 25 k-points, spin-polarised, cell with vacuum): from 26 min to 55 min (both of those: 5 steps) on 16 vCPUs (AMD EPYC), summing to 2.1 h.", "r²SCAN single point, 9 runs (spin-polarised): from 72 s (16 atoms, 896 k-points) to 5.1 min (48 atoms, 64 k-points, cell with vacuum) on 16 vCPUs (AMD EPYC), summing to 28 min.", "r²SCAN relaxation in a fixed cell, 2 runs (spin-polarised, cell with vacuum): 3.1 min (32 atoms, 40 k-points, 8 steps) and 4.6 min (48 atoms, 25 k-points, 10 steps) on 16 vCPUs (AMD EPYC).", "r²SCAN single point (48 atoms, 56 k-points, spin-polarised, cell with vacuum): 65 min on 16 vCPUs (AMD EPYC).", "Together these used 298 vCPU-hours.", "These runs were for 7 cuts of its faces together."]}}